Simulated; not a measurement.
{"formula": "HgSiF6", "space_group": "R-3", "property": "relaxed structure and formation energy", "method": {"name": "r²SCAN", "program": "dft", "known_error": "On oxides and halides in our tests, it missed measured formation enthalpies by 0.07 eV per atom and volumes by 1% on average. Its competing phases and elements may have used any of our builds. Put on one zero, their energies agreed within 0.13 meV per atom in nine of ten, but about one magnetic run in fifty ended in another state."}, "notes": ["A learned potential took the relaxation's first steps, and DFT finished it. No distortion of lower symmetry was looked for, except any that an order of spins or orbitals brings, so the crystal may be unstable against one.", "The values with spin–orbit coupling rest on a further run, with no atom moved. All the others leave it out.", "The hull is built from a list of measured and predicted phases of these elements, in the same method. Most of those were relaxed by a learned potential and then loosely by DFT, which in a few left the potential's cell as it was.", "Our list of phases has no other structure of this formula, so none was compared.", "The gap of a halide in r²SCAN is typically 25 to 35% too narrow, by our tests."], "structure": {"cell": {"a": 5.008, "c": 13.777}, "sites": [["Hg", "3a", 0, 0, 0], ["Si", "3b", 0, 0, 0.5], ["F", "18f", -0.0213, 0.2652, 0.5709]], "relaxed_in": "r²SCAN", "before_relaxation": {"source": "a calculated one, made by putting other elements into a structure from the Materials Project or the Crystallography Open Database and relaxing it with the learned potential PET-OMat", "space_group": "R-3", "cell": {"a": 5.304, "c": 13.708}, "sites": [["Hg", "3a", 0, 0, 0], ["Si", "3b", 0, 0, 0.5], ["F", "18f", 0.0048, 0.2677, 0.5719]]}}, "values": {"formation_energy_eV_per_atom": -2.739, "energy_above_hull_meV_per_atom": 0, "cohesive_energy_eV_per_atom": 4.04, "band_gap_eV": 3.74, "gap_is_direct": false, "least_direct_gap_eV": 4.03, "density_g_per_cm3": 5.71, "volume_Å3_per_atom": 12.47, "magnetic_order": "none", "formation_energy_with_spin_orbit_eV_per_atom": -2.73, "band_gap_with_spin_orbit_eV": 3.67, "least_direct_gap_with_spin_orbit_eV": 3.91, "dimensions_of_bonding": 3, "is_polar": false, "nearest_neighbours_Å": {"Si–F": 1.69, "Hg–F": 2.32}, "neighbours": {"Hg": "6 F at 2.32 Å [HgF₆ octahedron]", "Si": "6 F at 1.69 Å [SiF₆ octahedron]", "F": "1 Si at 1.69 Å and 1 Hg at 2.32 Å (Si–F–Hg 133°)"}, "shortest_distances_of_other_pairs_Å": {"Hg–Si": 3.69}, "lowest_mixture_of_other_formulas": [{"formula": "SiF4", "space_group": "I-43m", "share_of_atoms": 0.625, "formation_energy_eV_per_atom": -3.381, "structure_is_from": "the Materials Project"}, {"formula": "HgF2", "space_group": "Fm-3m", "share_of_atoms": 0.375, "formation_energy_eV_per_atom": -1.614, "structure_is_from": "the Materials Project"}], "energy_above_that_mixture_meV_per_atom": -21}, "notes_on_the_results": {"notes": ["Through its 6 F, Hg shares corners with 6 Si. Through its 6 F, Si shares corners with 6 Hg.", "The formation energy is relative to solid Hg, diamond Si and F₂ molecules.", "The relaxed crystal is itself among the listed phases, one built by analogy with a form of HgSnF₆.", "No moments survive from a start with parallel spins.", "The band gap is indirect, from the zone-boundary point k = (0, 0.5, 1) to Γ. The least direct gap lies at Γ. Here k is in the reciprocal axes of the conventional cell."]}, "run_times": {"relaxation_and_ground_state": ["The learned potential PET-MAD, first guess at the structure, which DFT may not use (8 atoms): 17 s on 4 vCPUs (AMD EPYC).", "r²SCAN single point, 3 runs (8 atoms): from 3 s (4×4×4 k-mesh) to 10 s (432 k-points) on 4 vCPUs (Intel Xeon), summing to 20 s.", "r²SCAN relaxation (8 atoms, 98 k-points, 6 steps): 8 s on 4 vCPUs (Intel Xeon).", "r²SCAN single point with band energies, 2 runs (8 atoms, 98 k-points): 8 s (bands at 10 k-points) and 11 s (bands at 90 k-points) on 4 vCPUs (Intel Xeon).", "r²SCAN+SOC single point with band energies (8 atoms, 4×4×4 k-mesh, bands at 10 k-points): 6 s on 4 vCPUs (Intel Xeon).", "Together these used 4.7 vCPU-minutes."]}}